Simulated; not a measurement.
{"formula": "CrSO4·5H2O", "space_group": "P-1", "property": "refractive index and optical absorption", "method": {"name": "r²SCAN+U+rVV10 by independent particles, moved to HSE06's gap, without excitons, local fields, phonons or spin–orbit coupling", "program": "dft", "known_error": "We have no test on magnets, and in our tests on 54 other crystals with direct gaps over 1.2 eV, it missed the refractive index measured below the gap by 3% on average."}, "notes": ["In a magnet one shift for all transitions is crude, and those within an ion's own shell, which colour many such crystals, are missing. Local fields would lower the index and the absorption most for light polarised perpendicular to its chains.", "The onsets share the error of HSE06's gap. In our tests on 44 magnetic insulators of 3d metals, HSE06 missed the measured gap, mostly an edge of absorption, by 0.7 eV on average, and was usually too wide.", "Coordinates of k are in the reciprocal axes of the conventional cell.", "The remaining notes are on the crystal's structure and ground state.", "In our tests on oxides, the gap in r²SCAN with a U missed measured ones by 0.5 eV on average, and was about as often too wide as too narrow.", "r²SCAN+U+rVV10 can choose the wrong magnetic order, or give one to a crystal that really has none."], "caution": "Some of these results are doubtful; see the notes after them.", "structure": {"cell": {"a": 6.025, "b": 6.084, "c": 10.613, "alpha": 77.09, "beta": 82.73, "gamma": 72.21}, "sites": [["Cr", "1a", 0, 0, 0], ["Cr", "1g", 0, 0.5, 0.5], ["H", "2i", 0.0968, 0.1746, 0.7076], ["H", "2i", 0.117, 0.3173, 0.1008], ["H", "2i", 0.1608, 0.6291, 0.8777], ["H", "2i", 0.2285, 0.7966, 0.5145], ["H", "2i", 0.2484, 0.6147, 0.6481], ["H", "2i", 0.2905, 0.9039, 0.3051], ["H", "2i", 0.3264, 0.1016, 0.3668], ["H", "2i", 0.3419, 0.1599, 0.6286], ["H", "2i", 0.3528, 0.1791, 0.8707], ["H", "2i", 0.4368, 0.895, 0.8898], ["S", "2i", 0.3777, 0.5123, 0.2152], ["O", "2i", 0.0175, 0.7351, 0.9102], ["O", "2i", 0.146, 0.6983, 0.5776], ["O", "2i", 0.1713, 0.1988, 0.621], ["O", "2i", 0.2048, 0.7479, 0.1895], ["O", "2i", 0.305, 0.0342, 0.9], ["O", "2i", 0.3371, 0.3909, 0.3494], ["O", "2i", 0.3641, 0.3702, 0.1216], ["O", "2i", 0.3631, 0.9302, 0.3754], ["O", "2i", 0.3834, 0.4547, 0.7989]], "relaxed_in": "r²SCAN+U+rVV10 (U = 1 eV on Cr)", "starting_structure": "a calculated one from the Materials Project"}, "values": {"refractive_index_at_long_wavelengths": 1.53, "electronic_permittivity": 2.35, "refractive_index_at_589_nm": 1.54, "refractive_index_at_589_nm_by_polarisation": {"at 15° from c": 1.53, "at 21° from b": 1.55, "at 29° from a": 1.55}, "birefringence_at_long_wavelengths": 0.017, "birefringence_at_589_nm": 0.017, "abbe_number": 79, "onset_of_direct_absorption_at_1_per_μm_eV": 6.26, "onset_above_band_gap_eV": 2.13, "onset_of_direct_absorption_at_10_per_μm_eV": 8.44, "direct_absorption_at_589_nm_per_μm": 0, "efficiency_of_an_ideal_solar_cell_0.5_μm_thick_by_direct_absorption_percent": 0.0}, "ground_state": {"method": "r²SCAN+U+rVV10", "program": "dft", "energy_above_hull_meV_per_atom": 45, "magnetic_order": "ferromagnetic", "kind_of_order_is_decided_in_this_method": false}, "notes_on_the_results": {"notes": ["Every transition is moved up by 1.73 eV, which makes the least direct gap 4.13 eV, as in HSE06. That is also its band gap, to within 0.02 eV.", "The transition across r²SCAN+U+rVV10's least direct gap, at the zone-boundary point k = (0, 0.5, 0.5), is forbidden or nearly so: its Kane energy 2|p|²/m is under 0.01 eV. No transition at that point up to 3.0 eV higher has a mean Kane energy of 1 eV.", "Direct absorption that is under 1 per μm, but can still matter in a thick piece, begins at the least direct gap of 4.13 eV.", "Some polarisation reaches 1 per μm at 4.14 eV, but from 4.20 to 5.40 eV none does, and only at 7.46 eV do they all. The first polarisation lies at 43° from a and the last at 21° from b, 70° apart. In between, the strongest absorption falls back to 0.16 per μm, at 4.55 eV.", "A weaker band lies below the main absorption, and the onset at 1 per μm may be either's.", "The remaining notes are on the crystal's structure and ground state.", "The magnetic order is undecided, since the lowest states are too close to rank with confidence."]}, "run_times": {"this_property": ["HSE06 single point with band energies (42 atoms, 24 k-points, bands at 6 k-points, spin-polarised): 80 s on 16 vCPUs (AMD EPYC).", "r²SCAN+U+rVV10 single point with independent-particle optics, 2 runs (42 atoms, 120 k-points, spin-polarised): 2.0 min (1 k-point for the optics, 63 empty bands) and 20 min (104 empty bands) on 16 vCPUs (AMD EPYC).", "Together these used 6.2 vCPU-hours."]}}